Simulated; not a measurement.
{"formula": "Rb2Te2", "space_group": "P-62m", "property": "phonon spectrum", "method": {"name": "harmonic phonons by finite displacements in r²SCAN+rVV10", "program": "The DFT code for the forces and phonopy 4.13 for the interpolation, with our own scripts for the force constants and sums", "known_error": "In our tests of r²SCAN on insulators without moments, the highest optical frequency at Γ, without any longitudinal shift, was typically 1.3% from the measured one (91 crystals) and the entropy at 298 K 1.2% (62), with nine in ten within about 6 and 4%, but one soft polar mode was 30% too low."}, "notes": ["The force constants are from frozen waves at 4 distinct wavevectors, on a superlattice that is at least 13 Å across.", "The LO–TO splitting is from Born charges and ε∞ found by perturbation theory with r²SCAN.", "The sums over the modes are given whether or not the crystal survives to each temperature, and leave out anharmonicity and thermal expansion.", "An instability between the calculated wavevectors could be missed, as could a weak one to a uniform strain.", "The Debye temperature is that of a Debye spectrum with the same mean frequency, and can lie far from the usual one, which rests on the sound waves.", "The dispersion's lines are in the reciprocal axes of the conventional cell, and run from Γ up to the wave that doubles the primitive cell. A point with * is interpolated, which is least sure for the lowest branches, and can make a real mode imaginary. At ζ = 0 the longitudinal modes have their shift for that direction.", "The values leave out spin–orbit coupling.", "The remaining notes are on the crystal's structure and ground state.", "A real form can lie above another if it is made at high pressure or temperature. DFT can also misrank two forms, as r²SCAN puts rutile above anatase, and hcp Co above bcc.", "Without spin–orbit coupling, a narrow gap in r²SCAN+rVV10 of a compound of Sb, Te, Hg or Tl can be too wide as well as too narrow.", "With spin–orbit coupling a gap in r²SCAN+rVV10 is usually too narrow, so it needn't be nearer the real one than the gap without."], "caution": "The crystal's structure or ground state is in some doubt; see the notes after the results.", "values": {"has_imaginary_modes": false, "highest_frequency_cm-1": 183, "optical_frequencies_at_gamma_cm-1": [27, 27, 35, 35, 40, 41, 44, 44, 48, 48, 52, 52, 65, 67, 67, 68, 68, 72, 72, 73, 75, 75, 83, 83, 90, 90, 92, 92, 94, 94, 172, 172, 178], "frequencies_at_zone_boundary_cm-1": {"M": [21, 24, 24, 24, 25, 26, 34, 37, 42, 44, 44, 44, 45, 46, 57, 62, 62, 63, 69, 71, 72, 74, 74, 75, 75, 76, 78, 92, 94, 95, 96, 104, 104, 172, 172, 178], "L": [28, 30, 31, 34, 36, 39, 40, 43, 46, 47, 47, 49, 57, 57, 60, 64, 67, 69, 69, 69, 73, 83, 83, 85, 86, 87, 89, 89, 89, 90, 91, 92, 93, 178, 178, 183], "A": [31, 31, 36, 36, 39, 39, 44, 44, 47, 47, 47, 57, 57, 58, 58, 64, 64, 68, 68, 69, 70, 78, 80, 82, 84, 84, 87, 91, 91, 92, 92, 95, 95, 178, 178, 183]}, "dispersion_cm-1": {"(ζ, 0, 0)": {"ζ = 0": [0, 0, 0, 27, 27, 35, 35, 40, 41, 44, 44, 48, 48, 51, 51, 65, 67, 67, 68, 68, 72, 72, 73, 75, 76, 83, 84, 90, 90, 92, 92, 94, 112, 171, 172, 178], "ζ = 1/4*": [11, 14, 24, 24, 28, 34, 35, 38, 39, 41, 42, 43, 45, 54, 59, 62, 64, 64, 69, 70, 73, 74, 74, 75, 75, 79, 80, 91, 93, 95, 95, 96, 110, 172, 172, 178], "ζ = 1/2": [21, 24, 24, 24, 25, 26, 34, 37, 42, 44, 44, 44, 45, 46, 57, 62, 62, 63, 69, 71, 72, 74, 74, 75, 75, 76, 78, 92, 94, 95, 96, 104, 104, 172, 172, 178]}, "(ζ, ζ, 0)": {"ζ = 0": [0, 0, 0, 27, 27, 35, 35, 40, 41, 44, 44, 48, 48, 51, 51, 65, 67, 67, 68, 68, 72, 72, 73, 75, 76, 83, 84, 90, 90, 92, 92, 94, 112, 171, 172, 178], "ζ = 1/3*": [21, 21, 21, 24, 24, 24, 37, 37, 40, 45, 45, 46, 52, 52, 52, 60, 60, 60, 69, 71, 71, 74, 75, 75, 75, 75, 76, 96, 96, 97, 100, 100, 101, 172, 172, 178], "ζ = 1/2": [21, 24, 24, 24, 25, 26, 34, 37, 42, 44, 44, 44, 45, 46, 57, 62, 62, 63, 69, 71, 72, 74, 74, 75, 75, 76, 78, 92, 94, 95, 96, 104, 104, 172, 172, 178]}, "(0, 0, ζ)": {"ζ = 0": [0, 0, 0, 27, 27, 35, 35, 40, 41, 44, 44, 48, 48, 51, 51, 67, 67, 68, 68, 72, 72, 72, 75, 75, 77, 83, 83, 90, 90, 92, 92, 94, 94, 171, 172, 178], "ζ = 1/4*": [19, 19, 29, 35, 35, 38, 38, 43, 43, 45, 48, 52, 52, 53, 53, 67, 67, 68, 68, 68, 71, 72, 79, 79, 79, 87, 88, 88, 88, 93, 93, 94, 94, 175, 175, 181], "ζ = 1/2": [31, 31, 36, 36, 39, 39, 44, 44, 47, 47, 47, 57, 57, 58, 58, 64, 64, 68, 68, 69, 70, 78, 80, 82, 84, 84, 87, 91, 91, 92, 92, 95, 95, 178, 178, 183]}}, "density_of_states": {"bin_width_cm-1": 10, "percent_of_modes": [0, 1, 8, 11, 14, 8, 10, 16, 9, 14, 1, 0, 0, 0, 0, 0, 0, 7, 2]}, "mean_frequency_cm-1": 72, "mean_frequency_by_element_cm-1": {"Rb": 70, "Te": 74}, "debye_temperature_of_the_mean_frequency_K": 137, "widest_gap_cm-1": 59, "branch_groups": [{"branches": 33, "range_cm-1": [0, 112], "kinetic_energy_percent": {"Rb": 54, "Te": 46}}, {"branches": 3, "range_cm-1": [171, 183], "kinetic_energy_percent": {"Te": 99}}], "zero_point_energy_meV_per_atom": 13.3, "vibrational_free_energy_meV_per_atom": {"50 K": 10, "100 K": -1, "200 K": -41, "298 K": -92, "600 K": -294, "1000 K": -622}, "vibrational_entropy_J_per_K_mol_atoms": {"50 K": 14.7, "100 K": 28.9, "200 K": 45.2, "298 K": 55.0, "600 K": 72.3, "1000 K": 85.0}, "isochoric_heat_capacity_J_per_K_mol_atoms": {"50 K": 17.7, "100 K": 22.5, "200 K": 24.3, "298 K": 24.6, "600 K": 24.9, "1000 K": 24.9}, "isochoric_specific_heat_at_298_K_J_per_g_K": 0.231, "mean_on_site_force_constant_N_per_m": {"Rb": 27, "Te": 60}, "rms_displacement_along_one_axis_at_298_K_Å": {"Rb": 0.179, "Te": 0.177}, "rms_displacement_along_one_axis_at_0_K_Å": {"Rb": 0.058, "Te": 0.051}, "rms_displacement_by_axis_at_298_K_Å": {"Rb": {"c": 0.194, "perpendicular to c": 0.171}, "Te": {"c": 0.149, "perpendicular to c": 0.19}}}, "structure": {"cell": {"a": 9.911, "c": 6.579}, "sites": [["Rb", "3f", 0.3192, 0, 0], ["Rb", "3g", 0.6531, 0, 0.5], ["Te", "2e", 0, 0, 0.2876], ["Te", "4h", "1/3", "2/3", 0.2135]], "relaxed_in": "r²SCAN+rVV10", "starting_structure": "a calculated one from the Materials Project"}, "ground_state": {"method": "r²SCAN+rVV10", "program": "dft", "energy_above_hull_meV_per_atom": 31, "magnetic_order": "none"}, "notes_on_the_results": {"notes": ["The optical frequencies at Γ are without the shift of the longitudinal modes, which takes none above the highest.", "The zone's boundary is listed only where a wave doubles the cell. The softest mode there has 67% of its kinetic energy on Te and 33% on Rb. Te moves furthest.", "The remaining notes are on the crystal's structure and ground state.", "The crystal lies 31 meV per atom above another structure of this formula, one from the Materials Project in space group Pbam."]}, "run_times": {"this_property": ["r²SCAN+rVV10 single point, 34 runs: from 22 s (12 atoms, 288 k-points) to 2.6 min (24 atoms, 144 k-points) on 16 vCPUs (AMD EPYC), summing to 58 min.", "r²SCAN DFPT permittivity and Born charges with their ground state (12 atoms, 80 k-points, 175-point k-mesh for the density and further k-points of its own for the field's response): 5.7 min on 4 vCPUs (Intel Xeon 6975P-C).", "phonopy, phonon spectrum and thermal properties from given force constants (12 atoms): 2 s on 4 vCPUs (AMD EPYC).", "phonopy, phonon density of states from given force constants (12 atoms): 2 s on 4 vCPUs (AMD EPYC).", "phonopy, phonon dispersion from given force constants (12 atoms): 1 s on 4 vCPUs (AMD EPYC).", "Together these used 16 vCPU-hours."]}}